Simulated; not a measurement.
{"formula": "Sr2ZnMnO2S2", "space_group": "P3m1", "property": "phonon spectrum", "method": {"name": "harmonic phonons by finite displacements in r²SCAN", "program": "The DFT code for the forces and phonopy 4.13 for the interpolation, with our own scripts for the force constants and sums", "known_error": "In our tests of r²SCAN on magnetic insulators, mostly with a U, the highest optical frequency at Γ, without any longitudinal shift, was typically 1% from the measured one and at worst 35% (17 crystals), and the entropy, which lacks the spins' part, up to 22% too low (4)."}, "notes": ["The force constants are from frozen waves at 8 distinct wavevectors, on a superlattice that is at least 7 Å across.", "In its magnetic state the force constants repeat in a cell 2 times the primitive one, in which modes are counted.", "The LO–TO splitting is from Born charges and ε∞ found by perturbation theory with PBEsol+U, on the crystal as relaxed in PBEsol+U, with a U of 3.9 eV on Mn, so the longitudinal modes and the highest frequency are less sure than the rest.", "The modes are counted in a larger cell than the crystal's primitive one, and each wave holds several of the crystal's own. So Γ, the zone's boundary and a wave that doubles the cell are here the larger cell's, and no frequency counts as the crystal's value at one of those.", "On a superlattice under 10 Å across the displacements may be off by 5% or more, since it has few of the long waves on which they rest.", "The sums over the modes are given whether or not the crystal survives to each temperature, and leave out anharmonicity, thermal expansion and the spins' part.", "An instability between the calculated wavevectors could be missed, as could a weak one to a uniform strain.", "The Debye temperature is that of a Debye spectrum with the same mean frequency, and can lie far from the usual one, which rests on the sound waves.", "The dispersion's lines are in the reciprocal axes of the conventional cell, and run from Γ up to the wave that doubles the cell in which modes are counted, so each point also has the modes that are folded onto it. A point with * is interpolated, which is least sure for the lowest branches, and can make a real mode imaginary. At ζ = 0 the longitudinal modes have their shift for that direction. On a superlattice under 10 Å across, a low mode with * can be off by half or more, as one was in our test of HfVGe. The moments make some equivalent directions unlike. Each line is only one of those, and its indices don't say which.", "Wavevectors q are in the reciprocal axes of the conventional cell.", "The remaining notes are on the crystal's structure and ground state.", "r²SCAN can choose the wrong magnetic order, or give one to a crystal that really has none."], "caution": "The crystal's structure or ground state is in some doubt; see the notes after the results.", "values": {"has_imaginary_modes": false, "highest_frequency_cm-1": 623, "dispersion_in_the_larger_cell_cm-1": {"(ζ, 0, 0)": {"ζ = 0": [0, 0, 0, 67, 67, 70, 76, 80, 81, 82, 86, 101, 102, 113, 114, 117, 121, 130, 148, 154, 158, 160, 199, 206, 206, 218, 225, 226, 232, 240, 254, 264, 274, 280, 285, 295, 324, 332, 332, 335, 338, 386, 398, 409, 522, 541, 550, 623], "ζ = 1/4*": [55, 60, 67, 69, 74, 84, 96, 99, 101, 103, 105, 109, 113, 121, 135, 138, 143, 146, 151, 159, 164, 166, 191, 193, 214, 219, 225, 227, 231, 243, 260, 268, 275, 276, 291, 297, 325, 335, 337, 345, 375, 381, 388, 404, 521, 537, 541, 567], "ζ = 1/2": [69, 69, 76, 76, 82, 82, 87, 87, 114, 114, 116, 116, 120, 120, 130, 130, 153, 153, 158, 158, 200, 200, 207, 207, 218, 218, 226, 226, 232, 232, 263, 263, 285, 285, 301, 301, 323, 323, 332, 332, 385, 385, 398, 398, 521, 521, 540, 540]}, "(ζ, ζ, 0)": {"ζ = 0": [0, 0, 0, 67, 67, 70, 76, 80, 81, 82, 86, 102, 102, 113, 114, 117, 121, 130, 148, 154, 158, 160, 199, 206, 206, 218, 224, 226, 232, 240, 259, 264, 271, 280, 285, 294, 324, 332, 332, 335, 338, 386, 398, 408, 522, 541, 550, 623], "ζ = 1/3*": [67, 69, 72, 75, 79, 80, 98, 108, 110, 112, 114, 116, 121, 129, 136, 141, 143, 153, 161, 166, 169, 172, 193, 196, 209, 219, 225, 228, 230, 261, 261, 268, 271, 280, 290, 299, 326, 334, 341, 352, 370, 379, 384, 405, 516, 533, 537, 559], "ζ = 1/2": [69, 69, 76, 76, 82, 82, 87, 87, 114, 114, 116, 116, 120, 120, 130, 130, 153, 153, 158, 158, 200, 200, 207, 207, 218, 218, 226, 226, 232, 232, 263, 263, 285, 285, 301, 301, 323, 323, 332, 332, 385, 385, 398, 398, 521, 521, 540, 540]}, "(0, 0, ζ)": {"ζ = 0": [0, 0, 0, 67, 67, 70, 76, 80, 81, 82, 86, 101, 102, 113, 114, 117, 121, 130, 148, 154, 158, 199, 202, 206, 206, 206, 218, 225, 232, 251, 252, 263, 265, 275, 285, 294, 324, 332, 332, 333, 338, 338, 386, 398, 522, 541, 617, 623], "ζ = 1/4*": [21, 21, 34, 57, 57, 72, 77, 82, 84, 87, 87, 96, 100, 100, 115, 119, 121, 129, 154, 158, 162, 197, 199, 204, 206, 206, 220, 225, 232, 251, 253, 263, 264, 275, 285, 294, 324, 332, 332, 333, 338, 338, 386, 397, 522, 540, 619, 623], "ζ = 1/2": [40, 40, 41, 41, 64, 69, 76, 77, 81, 81, 92, 92, 97, 98, 115, 121, 122, 126, 154, 158, 176, 188, 199, 202, 206, 206, 221, 225, 232, 251, 255, 263, 264, 275, 286, 294, 324, 332, 332, 333, 338, 338, 387, 397, 522, 540, 622, 623]}}, "density_of_states": {"bin_width_cm-1": 40, "percent_of_modes": [1, 11, 17, 13, 8, 12, 8, 5, 9, 7, 1, 0, 1, 6, 1, 0]}, "mean_frequency_cm-1": 227, "mean_frequency_by_element_cm-1": {"Sr": 135, "Zn": 149, "Mn": 177, "O": 386, "S": 225}, "debye_temperature_of_the_mean_frequency_K": 436, "widest_gap_cm-1": 107, "branch_groups": [{"branches": 36, "range_cm-1": [0, 301], "kinetic_energy_percent": {"S": 33, "Sr": 32, "Zn": 16, "Mn": 16}}, {"branches": 8, "range_cm-1": [323, 409], "kinetic_energy_percent": {"O": 89}}, {"branches": 4, "range_cm-1": [516, 623], "kinetic_energy_percent": {"O": 86}}], "zero_point_energy_meV_per_atom": 42.2, "vibrational_free_energy_meV_per_atom": {"50 K": 42, "100 K": 39, "200 K": 23, "298 K": -2, "600 K": -121, "1000 K": -337}, "vibrational_entropy_J_per_K_mol_atoms": {"50 K": 2.9, "100 K": 9.3, "200 K": 20.6, "298 K": 29.0, "600 K": 45.3, "1000 K": 57.7}, "isochoric_heat_capacity_J_per_K_mol_atoms": {"50 K": 5.9, "100 K": 12.8, "200 K": 19.6, "298 K": 22.1, "600 K": 24.1, "1000 K": 24.6}, "isochoric_specific_heat_at_298_K_J_per_g_K": 0.451, "mean_on_site_force_constant_N_per_m": {"Sr": 119, "Zn": 125, "Mn": 140, "O": 156, "S": 104}, "rms_displacement_along_one_axis_at_298_K_Å": {"Sr": 0.098, "Zn": 0.106, "Mn": 0.104, "O": 0.099, "S": 0.098}, "rms_displacement_along_one_axis_at_0_K_Å": {"Sr": 0.043, "Zn": 0.048, "Mn": 0.049, "O": 0.059, "S": 0.053}, "rms_displacement_by_axis_at_298_K_Å": {"Sr": {"c": 0.115, "perpendicular to c": 0.088}, "Zn": {"c": 0.093, "perpendicular to c": 0.112}, "Mn": {"c": 0.093, "perpendicular to c": 0.109}, "O": {"c": 0.095, "perpendicular to c": 0.101}, "S": {"c": 0.108, "perpendicular to c": 0.092}}}, "structure": {"cell": {"a": 3.937, "c": 11.608}, "sites": [["Sr", "1a", 0, 0, 0], ["Sr", "1b", "1/3", "2/3", 0.4961], ["Zn", "1c", "2/3", "1/3", 0.2298], ["Mn", "1c", "2/3", "1/3", 0.7303], ["O", "1c", "2/3", "1/3", 0.0679], ["O", "1c", "2/3", "1/3", 0.5646], ["S", "1a", 0, 0, 0.3029], ["S", "1b", "1/3", "2/3", 0.8066]], "relaxed_in": "r²SCAN", "starting_structure": "a calculated one from the Open Quantum Materials Database"}, "ground_state": {"method": "r²SCAN", "program": "dft", "energy_above_hull_meV_per_atom": 23, "magnetic_order": "antiferromagnetic"}, "notes_on_the_results": {"notes": ["At Γ the optical modes are at 67, 67, 70, 76, 80, 81, 82, 86, 101, 102, 113, 114, 117, 121, 130, 148, 154, 158, 160, 199, 206, 206, 206, 218, 225, 232, 240, 251, 263, 264, 275, 285, 294, 324, 332, 332, 333, 338 (×2), 386, 398, 522, 541, 550 and 623 cm⁻¹. That is without the field of a longitudinal wave, which raises no mode above the highest.", "On the zone's boundary, where a wave doubles the cell, the lowest mode at each point is 40 cm⁻¹ at q = (0, 0, 1/2), 57 cm⁻¹ at q = (1/4, 0, 0), 59 cm⁻¹ at q = (1/4, 0, 1/2), 62 cm⁻¹ at q = (1/4, 1/4, 0), 69 cm⁻¹ at q = (1/2, 0, 0), 72 cm⁻¹ at q = (1/4, 1/4, 1/2) and 75 cm⁻¹ at q = (0, 1/2, 1/2). The softest has 44% of its kinetic energy on Sr, 34% on Zn and 14% on S, and moves the atoms mostly perpendicular to c. Zn moves furthest.", "The forces are those of its calculated antiferromagnetic order at 0 K.", "The remaining notes are on the crystal's structure and ground state.", "A non-collinear magnetic order, of which none was calculated, is likely to be lower.", "In its magnetic order, a distortion shifts atoms by up to 0.02 Å, which is averaged out in the structure that is given.", "Without a U, the gap in r²SCAN of a compound with moments on an open d shell can be several times too narrow."]}, "run_times": {"this_property": ["r²SCAN single point, 217 runs (spin-polarised): from 25 s (32 atoms, 48 k-points) to 92 s (64 atoms, 24 k-points) on 16 vCPUs, summing to 3.3 h.", "PBEsol+U single point (32 atoms, 18 k-points, spin-polarised): 44 s on 4 vCPUs (AMD EPYC).", "PBEsol+U single point (32 atoms, 75 k-points, spin-polarised): 40 s on 16 vCPUs (AMD EPYC).", "PBEsol+U relaxation (32 atoms, 18 k-points, spin-polarised, 5 steps): 29 s on 16 vCPUs (AMD EPYC).", "PBEsol+U single point with band energies, 2 runs (32 atoms, 75 k-points, spin-polarised): 47 s (bands at 13 k-points) and 78 s (bands at 48 k-points) on 16 vCPUs (AMD EPYC).", "PBEsol+U DFPT permittivity and Born charges with their ground state (32 atoms, 24 k-points, further k-points of its own for the field's response, spin-polarised): 2.6 min on 16 vCPUs (AMD EPYC).", "phonopy, phonon spectrum and thermal properties from given force constants (16 atoms): 7 s on 4 vCPUs (Intel Xeon).", "phonopy, phonon density of states from given force constants (16 atoms): 3 s on 4 vCPUs (Intel Xeon).", "phonopy, phonon dispersion from given force constants (16 atoms): 2 s on 4 vCPUs (Intel Xeon).", "Together these used 54 vCPU-hours."]}}